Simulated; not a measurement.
{"formula": "GaTaO4", "space_group": "P2/c", "property": "barrier to an ion's migration", "of": {"ion": "Ga", "charge": 3, "mechanism": "vacancy", "path": "the easiest"}, "method": {"name": "HSE06 in a supercell, on paths from nudged elastic bands in the learned potential PET-MAD", "program": "The DFT code, with UPET 0.3.1 and ASE 3.30 for the paths", "known_error": "In our tests on 21 barriers of charged defects in insulators, nearly all of them vacancies, HSE06 missed the measured one by 0.16 eV on average and was too low in 17, where r²SCAN missed by 0.13 eV; none of those had a charge of over 2, for which supercells err more."}, "notes": ["The barrier is the least energy, above the lowest form of one isolated vacancy, at which the hops that were found join into an endless path. The energy to make the vacancy, its binding to other defects, and zero-point motion are left out.", "The potential's own values come from structures that the learned potential PET-MAD relaxed and DFT didn't. The potential was trained on r²SCAN, and has no notion of charge.", "HSE06 samples the supercell's whole zone with one special k-point.", "Within one search, any second potential only recalculates the energies, with no atom moved, and its figures aren't given here.", "Fixed settings of the search for hops, unless a run says otherwise: BFGS relaxes the defect's forms to 0.015 eV/Å or for 150 steps, whichever comes first. A band starts with 5 to 9 images between its ends, and has springs of 1 eV/Å² and the improved tangent. FIRE moves it to 0.3 eV/Å or for 25 steps, and then, with its top image climbing and looser limits for the others, to 0.04 eV/Å or for 80 steps. A band that passes a resting place is split there. A top image that hasn't settled is then moved on its own, by BFGS. A hop is given up if its ends relax to other places, if over 0.12 eV/Å is left on its top image, or if an atom jumps over 2.2 Å between images. In a larger cell BFGS relaxes each form and saddle to 0.01 eV/Å or for 110 steps, with a saddle kept from moving along its band. Any band still running 120 minutes into the search is stopped, and so is any relaxation at 180 minutes.", "Fixed settings of DFT's correction of a hop: it takes up to 10 quasi-Newton steps, which start from the potential's force constants and move no atom over 0.2 Å. They end once the next is predicted to change the energy by under 0.02 eV, or 0.06 after the last that is allowed, and that change is added. A saddle whose first forces reach 0.15 eV/Å (rms) is also tested by a step off it, if any step is left. HSE06 takes its own such steps after the semilocal functional's, from that one's geometry and force constants wherever it has settled the cell.", "The values leave out spin–orbit coupling.", "The remaining notes are on the crystal's structure and ground state.", "In a wide-gap oxide of Ti, V, Nb, Ta, Mo or W, the gap in r²SCAN is typically 0 to 15% below the measured edge of absorption, by our tests."], "caution": "Some of these results are doubtful; see the notes after them.", "values": {"barrier_eV": 2.2, "path_crosses_the_crystal": "along c", "hops_calculated_in_DFT": [{"between": "two Ga sites", "length_Å": 3.07, "direction": "in the bc plane", "saddle_above_the_lowest_form_eV": 2.2}, {"between": "two Ga sites", "length_Å": 4.59, "direction": "along a", "saddle_above_the_lowest_form_eV": 2.46}], "neighbours_of_the_moving_ion": {"at_the_limiting_saddle": "3 O at 1.72 to 1.81 Å", "nearest_other_atom_there": "O at 2.32 Å", "nearest_O_there_had_they_not_moved": "1.44 to 1.76 Å", "nearest_O_when_it_is_on_its_lattice_site": "6 at 1.95 to 2.04 Å"}, "by_the_learned_potential_alone": {"barrier_without_size_correction_eV": null, "energies_along_the_limiting_hop_without_size_correction_eV": [0.0, 0.51, 1.73, 2.29, 1.97, 1.83, 1.75, 0.62, 0.02], "limiting_hop_bows_by_Å": 0.7}}, "structure": {"cell": {"a": 4.595, "b": 5.574, "c": 4.966, "beta": 90.53}, "sites": [["Ga", "2e", 0, 0.1617, 0.25], ["Ta", "2f", 0.5, 0.6797, 0.25], ["O", "4g", 0.229, 0.1139, 0.9206], ["O", "4g", 0.2718, 0.386, 0.4194]], "relaxed_in": "r²SCAN", "starting_structure": "a calculated one from the Materials Cloud three-dimensional crystals database, as copied in the data set Massive Atomic Diversity"}, "ground_state": {"method": "r²SCAN", "program": "dft", "energy_above_hull_meV_per_atom": 0, "magnetic_order": "none"}, "notes_on_the_results": {"notes": ["The supercell has 48 atoms and repeats every 8.7 Å, with the crystal's lattice held. The vacancy is made by removing Ga³⁺, against a uniform background charge, so no polaron goes with it. A real vacancy may take a lower charge than that. The lattice is r²SCAN's, and HSE06's own could give another barrier. The potential has no notion of charge, so its own energies may be those of another charge.", "The barrier isn't corrected for the strain between the defect and its periodic copies, which is often worth 0.1 eV. The potential's correction, from a cell of 288 atoms (14.9 Å), wasn't applied, since its energies, on structures that it relaxed and DFT didn't, shift there against each other by up to 0.45 eV, which is more than strain would explain, so the cell's size may matter more than usual. By a sum over point charges, the charge's interaction with its copies makes the barrier too high by about 2.1 eV divided by the static permittivity, which wasn't calculated.", "For comparison, r²SCAN by the DFT code puts the limiting saddle 2.29 eV above the same form of the vacancy, in the same supercell, where HSE06 has 2.20.", "On the vacancy as r²SCAN had relaxed it, HSE06 found forces of 0.20 eV/Å (rms), and took 1 step, which moved atoms by up to 0.02 Å. On the saddle as r²SCAN had relaxed it, HSE06 found forces of 0.20 eV/Å (rms), and took 1 step, which moved atoms by up to 0.07 Å.", "HSE06's barrier was sought only for the easiest path. In the semilocal functional, the easiest path takes 2.29 eV, and joining hops into one network in all three directions takes 3.25 eV, by a calculation that rests partly on structures which only the potential relaxed.", "The potential's own barrier has no value, since the top of a hop that may decide the barrier changes from 2.29 to 1.83 eV between supercells of 48 and 288 atoms. Taken as they stand, its energies give 2.29 eV in this supercell.", "The search follows a limited number of forms and hops, and can miss a lower path. Of 7 candidate hops, 5 were followed to a saddle."]}, "run_times": {"this_property": ["HSE06 single point, 9 runs: from 8 s (12 atoms, 36 k-points) to 18 s (47 atoms, 1 k-point, charged cell) on 16 vCPUs (AMD EPYC), summing to 2.4 min.", "r²SCAN single point, 16 runs: from 4 s (12 atoms, 36 k-points) to 12 s (47 atoms, 1 k-point, charged cell) on 4 vCPUs (AMD EPYC), summing to 1.9 min.", "The learned potential PET-MAD, relaxations and nudged elastic bands for a vacancy's hops (47 atoms, at least 5 paths, minima and saddles relaxed again with 287 atoms): 5.2 min on 16 vCPUs (Intel Xeon).", "The learned potential PET-MAD, finite-difference Hessian to precondition DFT's steps, 3 runs (47 atoms): 34 to 35 s each on 4 vCPUs (AMD EPYC), summing to 1.7 min.", "Together these used 2.3 vCPU-hours."]}}